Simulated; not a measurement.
{"formula": "NiIr2F8", "space_group": "C2/m", "property": "relaxed structure and formation energy", "method": {"name": "r²SCAN+U (U = 2.4 eV on Ni)", "program": "Our DFT code, and our DFT code for spin–orbit coupling, in r²SCAN's locally collinear form", "known_error": "On oxides and halides with a U in our tests, it missed measured formation enthalpies by 0.03 eV per atom and volumes by 1% on average. Its competing phases and elements may have used one too. Put on one zero, their energies agreed within 0.13 meV per atom in nine of ten, but about one magnetic run in fifty ended in another state."}, "notes": ["A learned potential took the relaxation's first steps, and DFT finished it. No distortion of lower symmetry was looked for, except any that an order of spins or orbitals brings, so the crystal may be unstable against one.", "The values with spin–orbit coupling rest on a further run, with no atom moved and the spins started along c. All the others leave it out. In our tests on six compounds, our DFT code and VASP differed by 0.01 eV per atom on average in the coupling's effect on the formation energy.", "The hull is built from a list of measured and predicted phases of these elements, in the same method. Most of those were relaxed by a learned potential and then loosely by DFT, which in a few left the potential's cell as it was.", "The energies of the metals with a U, and of O₂, F₂ and Cl₂, each have a shift that is fitted to measured formation enthalpies.", "In our tests on fluorides of Cr and Co, the method favoured the metal's higher valence by about 0.2 eV per metal atom, which bears on the energy above the hull.", "A label such as F1 counts that element's sites, in the structure's order.", "The formation energy is relative to Ni's fitted energy, fcc Ir and F₂'s fitted energy.", "Our list of phases has no other structure of this formula, so none was compared.", "Its gap is called direct or indirect in the zone of the magnetic cell, which is twice as large as the crystal's primitive cell and folds its bands.", "The magnetic orders were compared without spin–orbit coupling, which is strong on Ir, and can change which is lowest.", "r²SCAN+U can choose the wrong magnetic order, or give one to a crystal that really has none."], "caution": "Some of these results are doubtful; see the notes after them.", "values": {"formation_energy_eV_per_atom": -1.59, "energy_above_hull_meV_per_atom": 181, "band_gap_eV": 0.31, "gap_is_direct": false, "least_direct_gap_eV": 0.46, "density_g_per_cm3": 7.66, "volume_Å3_per_atom": 11.73, "magnetic_order": "antiferromagnetic", "kind_of_order_is_decided_in_this_method": true, "net_moment_μB_per_formula_unit": 0.0, "formation_energy_with_spin_orbit_eV_per_atom": -1.62, "band_gap_with_spin_orbit_eV": 0.39, "dimensions_of_bonding": 3, "is_polar": false, "nearest_neighbours_Å": {"Ir–F": 1.95, "Ni–F": 2.03}, "neighbours": {"Ni": "8 F (2 at 2.03, 4 at 2.09 and 2 at 2.68 Å)", "Ir": "5 F at 1.95 to 2.10 Å and 1 Ir at 2.37 Å", "F1": "2 Ni at 2.03 and 2.68 Å and 1 Ir at 2.10 Å", "F2": "2 Ir at 1.98 and 2.01 Å (173° apart)", "F3": "1 Ir at 1.95 Å and 1 Ni at 2.09 Å (Ir–F–Ni 139°)"}, "shortest_distances_of_other_pairs_Å": {"Ni–Ir": 3.69, "Ni–Ni": 3.97}, "lowest_mixture_of_other_formulas": [{"formula": "NiIrF6", "space_group": "R-3", "share_of_atoms": 0.727, "formation_energy_eV_per_atom": -1.918, "structure_is_by_analogy": true}, {"formula": "IrF3", "space_group": "R-3c", "share_of_atoms": 0.242, "formation_energy_eV_per_atom": -1.55, "structure_is_from": "the Materials Project"}, {"formula": "Ir", "share_of_atoms": 0.03}], "energy_above_that_mixture_meV_per_atom": 181}, "structure": {"cell": {"a": 9.468, "b": 7.189, "c": 3.975, "beta": 107.47}, "sites": [["Ni", "2a", 0, 0, 0], ["Ir", "4i", 0.3698, 0, 0.868], ["F", "4i", 0.137, 0, 0.6948], ["F", "4i", 0.3573, 0, 0.3629], ["F", "8j", 0.1377, 0.2296, 0.1687]], "relaxed_in": "r²SCAN+U (U = 2.4 eV on Ni)", "before_relaxation": {"source": "a calculated one from the Alexandria database", "space_group": "C2/m", "cell": {"a": 9.614, "b": 7.349, "c": 4.048, "beta": 106.39}, "sites": [["Ni", "2a", 0, 0, 0], ["Ir", "4i", 0.3695, 0, 0.8733], ["F", "4i", 0.1355, 0, 0.6978], ["F", "4i", 0.3565, 0, 0.3662], ["F", "8j", 0.1351, 0.234, 0.1624]]}}, "notes_on_the_results": {"notes": ["Through its 8 F, Ni shares edges with 2 Ni, and corners with 8 Ir. Through its 5 F, Ir shares corners with 4 Ni and 2 Ir (Ir–F–Ir 173°).", "Against the structure on which the magnetic orders were first compared, the lowest one's relaxation shifts atoms by up to 0.04 Å.", "Occupations of the d shells' natural orbitals, out of 1 for each spin, with U = 2.4 eV on Ni: Ni, majority 1.00 × 3, 0.99 × 2 and minority 1.00 × 3, 0.10, 0.08.", "The electrons with a U may settle in several states, and this is the lowest that a search found in this cell.", "The crystal has moments on Ir, which has no U, and in our tests on such compounds the gap in r²SCAN+U was typically a third of HSE06's.", "That build's U acts on slightly different orbitals, and its runs started from the ground state's moments, but not from its filling of the orbitals. The two runs' gaps are 0.40 eV with the coupling and 0.32 eV without it, and the gap that is given adds that change to the ground state's own.", "With spin–orbit coupling, Ir's spin density can point many ways within each atom, and r²SCAN has no unique form for that. The run with it takes the locally collinear form, which follows the spin's direction at each point. The gap and Ir's spin can depend strongly on that choice, and on the code. The projected form, which is our DFT code's default and takes only the spin along one axis, tends to give narrower gaps, and the multicollinear form wider ones. None is known to be the most accurate. We haven't tested this form's energies or densities of states against another code."]}, "run_times": {"relaxation_and_ground_state": ["The learned potential PET-OMat, first guess at the structure, which DFT may not use (11 atoms): 14 s on 4 vCPUs (Intel Xeon).", "Our DFT code, r²SCAN+U single point, 5 runs: from 13 s (22 atoms, 24 k-points, spin-polarised, light settings) to 34 s (11 atoms, 75 k-points, spin-polarised) on 4 vCPUs (AMD EPYC), summing to 96 s.", "Our DFT code, r²SCAN+U single point, 17 runs (spin-polarised): from 11 s (11 atoms, 288 k-points, light settings) to 56 s (22 atoms, 396 k-points) on 16 vCPUs (AMD EPYC), summing to 5.9 min.", "Our DFT code, r²SCAN+U search for the lowest filling of the orbitals, 2 runs (spin-polarised, light settings): 21 s (22 atoms, 12 k-points) and 60 s (11 atoms, 24 k-points) on 4 vCPUs (AMD EPYC).", "Our DFT code, r²SCAN+U relaxation, 5 runs (spin-polarised): from 34 s (11 atoms, 288 k-points, 8 steps) to 65 s (22 atoms, 396 k-points, 6 steps) on 16 vCPUs (AMD EPYC), summing to 4.0 min.", "Our DFT code, r²SCAN+U single point, 2 runs (spin-polarised, light settings): 25 s (11 atoms, 252 k-points) and 87 s (22 atoms, 144 k-points) on 16 vCPUs (AMD EPYC).", "Our DFT code, r²SCAN+U single point with band energies, 2 runs (22 atoms, 160 k-points, spin-polarised): 20 s (bands at 62 k-points) and 38 s (bands at 169 k-points) on 16 vCPUs (AMD EPYC).", "Our DFT code, r²SCAN+U single point with band energies (22 atoms, 48 k-points, bands at 13 k-points, spin-polarised): 28 s on 16 vCPUs (Intel Xeon).", "Our DFT code, r²SCAN+U+SOC single point with band energies (22 atoms, 48 k-points, bands at 13 k-points, with a search for the band edges over many further k-points): 73 s on 16 vCPUs (Intel Xeon).", "Together these used 4.0 vCPU-hours."]}}